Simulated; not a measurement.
{"formula": "Pt2PdSn", "space_group": "P4/mmm", "property": "surface energy and work function", "of": {"face": "(1 0 0)", "termination": "half a plane of PtPd, with PtSn at 2.01 Å beneath it as cut"}, "method": {"name": "r²SCAN on a slab", "program": "dft", "known_error": "In our r²SCAN tests, work functions were 0.2 eV too low on average and up to 0.7 (37 faces of 16 crystals), and five elements' mean surface energies within 21% of measurement; compounds' are untested."}, "notes": ["The surface stress is rough: in our test on one face of a metal, it went from 0.8 to 1.9 N/m with the mesh and the thickness.", "The cut leaves half of one plane on each side, and a face that ends in a whole plane can have very different values.", "The cut breaks 24.8 Pt–Pd (2.84 Å), 12.4 Pd–Sn (2.84 Å), 12.4 Pt–Pt (2.84 Å) and 12.4 Pt–Sn (2.84 Å) bonds per nm², for the two new faces together.", "The slab is bare and stoichiometric. A learned potential (PET-OMat) chose its cut and starting positions, from which r²SCAN relaxed it. A reconstruction may have been missed, and no other thickness was tried.", "The values leave out spin–orbit coupling."], "structure": {"cell": {"a": 4.014, "c": 4.016}, "sites": [["Pt", "2e", 0, 0.5, 0.5], ["Pd", "1a", 0, 0, 0], ["Sn", "1c", 0.5, 0.5, 0]], "relaxed_in": "r²SCAN", "starting_structure": "a calculated one from the Alexandria database", "slab": {"atoms": 32, "thickness_A": 16.1, "surface_cell": {"a": 5.68, "b": 5.68, "gamma": 90.0}}}, "values": {"surface_energy_J_per_m2": 1.92, "work_function_eV": 4.83, "tensile_surface_stress_averaged_over_directions_N_per_m": 1.0, "outer_atoms_move_out_from_slab_middle_A": {"Pt": -0.3, "Pd": -0.23}}, "ground_state": {"method": "r²SCAN", "program": "dft", "energy_above_hull_meV_per_atom": 0, "magnetic_order": "none"}, "notes_on_the_results": {"notes": ["Another cut of this face gives 1.81 J/m², as the mean of its two sides."]}, "run_times": {"this_property": ["The learned potential PET-OMat, first guess at the structure, which DFT may not use (4 atoms): 9 s on 4 vCPUs (Intel Xeon).", "The learned potential PET-OMat, screening and relaxations of candidate slabs, 3 runs (at most 112 atoms): from 27 s (1 face) to 82 s (13 faces) on 16 vCPUs, summing to 2.4 min.", "r²SCAN relaxation in a fixed cell, 5 runs (cell with vacuum): from 20 s (32 atoms, 49 k-points, 4 steps) to 99 s (32 atoms, 49 k-points, 6 steps) on 16 vCPUs, summing to 3.7 min.", "r²SCAN single point, 5 runs: from 7 s (8 atoms, 1,700 k-points) to 73 s (32 atoms, 100 k-points, cell with vacuum) on 16 vCPUs, summing to 4.2 min.", "r²SCAN single point, 5 runs: from 18 s (4 atoms, 3,332 k-points) to 83 s (16 atoms, 196 k-points, cell with vacuum) on 4 vCPUs (Intel Xeon), summing to 3.5 min.", "Together these used 3.0 vCPU-hours.", "These runs were for 5 cuts of its faces together."]}}